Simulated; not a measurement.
{"formula": "VB2O4", "space_group": "C2/c", "property": "lattice thermal conductivity", "of": {"temperature_K": 300}, "method": {"name": "the phonons' Boltzmann equation with three-phonon, four-phonon and isotope scattering but none by spins, and wave-like tunnelling between branches, on forces from r²SCAN+U", "program": "The DFT code, phono3py 4.13 and FourPhonon 1.3, with our own scripts for the force constants", "known_error": "In our test of r²SCAN near 300 K on 44 crystals that are bonded in three dimensions, it lay typically 13% above single crystals' measured values and 50% above polycrystals', and one in ten was off by a factor of 2. None of those was a metal or a magnet, or held hydrogen."}, "notes": ["The conductivity is a mean over directions, for the perfect lattice as it is at 0 K, whether or not that survives to this temperature.", "The force constants were fitted to the forces in 50 randomly displaced supercells, with Born charges found by perturbation theory with PBEsol+U, on the crystal as relaxed in that, with a U of 2.4 eV on V.", "The forces are those of the antiferromagnetic state that was calculated, at 0 K. Heat that the spins carry is left out, and so is their scattering of phonons. That scattering would lower the lattice's part, above all where the spins are disordered. In our test at 300 K, MnF₂, MnO and MnTe, and NiO and Fe₂O₃ with a U, came out at 0.7 to 1.4 times their measured conductivities, but Cr₂O₃ at 3.4 times.", "The strongest bonds set the cubic forces' share, which says little of a loosely held atom.", "The carriers' medians are weighted by the heat that each mode carries, and that of the free path needn't be the product of the other two. These medians follow whichever modes still carry the heat, so more scattering can raise them.", "Branches are counted from the lowest at each wavevector.", "The phonons' mesh has 630 wavevectors, and a listed mode's share of the heat is that of all its equivalent wavevectors together. The modes nearest Γ also stand for the longer waves that the mesh misses, so their shares, and those of the lowest frequencies, depend on the mesh.", "Tunnelling between branches is in the conductivity, and is left out of the shares of the heat and of the medians.", "The grains' walls are taken to scatter every phonon. The values by axis within one grain include tunnelling.", "The crystal is taken as perfectly ordered, and any mixing of its elements on one kind of site, as in a solid solution, would usually lower the conductivity, and greatly if their masses differ widely.", "An element's sites are numbered in the order in which the structure lists them.", "The heat capacity and the diffusivity too are the vibrations' alone.", "Wavevectors q are in the reciprocal axes of the conventional cell.", "The remaining notes are on the crystal's structure and ground state.", "In our tests on oxides, the gap in r²SCAN with a U missed measured ones by 0.5 eV on average, and was about as often too wide as too narrow.", "r²SCAN+U can choose the wrong magnetic order, or give one to a crystal that really has none."], "structure": {"cell": {"a": 9.576, "b": 5.574, "c": 4.443, "beta": 108.67}, "sites": [["V", "4e", 0, 0.1413, 0.25], ["B", "8f", 0.1864, 0.3928, 0.8752], ["O", "8f", 0.1389, 0.4128, 0.5334], ["O", "8f", 0.1481, 0.1508, 0.9797]], "relaxed_in": "r²SCAN+U (U = 1 eV on V)", "starting_structure": "a calculated one from the Open Quantum Materials Database"}, "values": {"conductivity_W_per_m_K": 42, "conductivity_by_axis_W_per_m_K": {"a": 38, "b": 40, "c": 51}, "principal_conductivities_W_per_m_K": [35, 40, 51], "isotopically_pure_conductivity_W_per_m_K": 42, "conductivity_in_100_nm_grains_W_per_m_K": 22, "conductivity_by_axis_within_one_100_nm_grain_W_per_m_K": {"a": 19, "b": 21, "c": 27}, "frequency_below_which_heat_is_carried_in_100_nm_grains_cm-1": {"50%": 184, "90%": 429}, "percent_of_heat_by_the_lowest_three_branches_in_100_nm_grains": 64, "lattice_thermal_diffusivity_mm2_per_s": 15, "isochoric_heat_capacity_MJ_per_m3_K": 2.76, "heat_carriers": {"median_free_path_nm": 86, "median_speed_km_per_s": 5.2, "median_lifetime_ps": 15, "percent_of_heat_capacity_that_carries_half_the_heat": 1.6}, "frequency_below_which_heat_is_carried_cm-1": {"50%": 137, "90%": 332}, "percent_of_heat_by_frequency_cm-1": {"0 to 100": 32, "100 to 150": 23, "150 to 200": 20, "200 to 250": 7, "250 to 300": 5, "300 to 350": 4, "350 to 400": 2, "400 to 450": 2, "over 450": 5}, "percent_of_heat_by_branch": {"1": 32, "2": 25, "3": 22, "4": 2, "5": 1, "6": 1, "7 to 42": 16}, "modes_that_carry_the_most_heat": [{"branch": 1, "at": "q = (1/5, 1/7, 0)", "equivalent_wavevectors": 4, "frequency_cm-1": 55, "speed_km_per_s": 5.2, "lifetime_ps": 140, "percent_of_heat": 3.2}, {"branch": 3, "at": "q = (0, 0, 1/9)", "equivalent_wavevectors": 2, "frequency_cm-1": 89, "speed_km_per_s": 9.9, "lifetime_ps": 50, "percent_of_heat": 2.5}, {"branch": 2, "at": "q = (1/5, 0, −1/9)", "equivalent_wavevectors": 2, "frequency_cm-1": 57, "speed_km_per_s": 5.9, "lifetime_ps": 140, "percent_of_heat": 2.5}, {"branch": 3, "at": "q = (1/5, 0, 0)", "equivalent_wavevectors": 2, "frequency_cm-1": 66, "speed_km_per_s": 8.9, "lifetime_ps": 59, "percent_of_heat": 2.0}, {"branch": 3, "at": "q = (1/5, 1/7, −1/9)", "equivalent_wavevectors": 4, "frequency_cm-1": 123, "speed_km_per_s": 9.4, "lifetime_ps": 23, "percent_of_heat": 1.8}, {"branch": 1, "at": "q = (0, 1/7, 1/9)", "equivalent_wavevectors": 4, "frequency_cm-1": 61, "speed_km_per_s": 5.2, "lifetime_ps": 70, "percent_of_heat": 1.7}, {"branch": 1, "at": "q = (1/5, 1/7, 1/9)", "equivalent_wavevectors": 4, "frequency_cm-1": 76, "speed_km_per_s": 5.2, "lifetime_ps": 80, "percent_of_heat": 1.6}, {"branch": 2, "at": "q = (1/5, 1/7, 0)", "equivalent_wavevectors": 4, "frequency_cm-1": 67, "speed_km_per_s": 6.0, "lifetime_ps": 50, "percent_of_heat": 1.5}], "heat_capacity_weighted_anharmonic_linewidth_percent_of_frequency": 0.48, "cubic_forces_at_classical_thermal_displacements_percent_of_harmonic": 11, "four_phonon_percent_of_heat_carrying_phonons_scattering": 2, "tunnelling_percent_of_conductivity": 1}, "ground_state": {"method": "r²SCAN+U", "program": "dft", "energy_above_hull_meV_per_atom": 0, "magnetic_order": "antiferromagnetic"}, "notes_on_the_results": {"notes": ["The direction of the lowest principal value lies 4° from the normal to b and c.", "The conductivity would be 2% higher without four-phonon scattering, and unchanged in the relaxation-time approximation.", "Our own correction for the longest sound waves, which phono3py's mesh samples poorly, gives 13% of the conductivity.", "By the fitted force constants, the lowest optical mode at Γ is 243 cm⁻¹, with 88% of its kinetic energy on V and 11% on O; and the lowest mode of the waves that double the cell, at q = (1/2, 1/2, 0), is 164 cm⁻¹, with 57% of its kinetic energy on O (38% on O1 and 19% on O2), 27% on V and 16% on B. A mode can be low because its atoms are heavy, so these shares needn't show which atom is held most loosely.", "A separate calculation of its harmonic spectrum, by frozen waves, found no imaginary mode at its own wavevectors."]}, "run_times": {"this_property": ["Drawing of randomly displaced supercells: 3 s on 4 vCPUs (Intel Xeon).", "r²SCAN+U single point, 54 runs (spin-polarised): from 14 s (112 atoms, 4 k-points) to 57 s (140 atoms, 2×2×2 k-mesh) on 16 vCPUs (AMD EPYC), summing to 25 min.", "PBEsol+U single point (28 atoms, 40 k-points, spin-polarised): 13 s on 4 vCPUs (AMD EPYC).", "PBEsol+U single point (28 atoms, 192 k-points, spin-polarised): 12 s on 16 vCPUs (AMD EPYC).", "PBEsol+U relaxation (28 atoms, 40 k-points, spin-polarised, 6 steps): 12 s on 16 vCPUs (AMD EPYC).", "PBEsol+U single point with band energies, 2 runs (28 atoms, 192 k-points, spin-polarised): 13 s (bands at 32 k-points) and 27 s (bands at 98 k-points) on 16 vCPUs (AMD EPYC).", "PBEsol+U DFPT permittivity and Born charges with their ground state (28 atoms, 40 k-points, further k-points of its own for the field's response, spin-polarised): 25 s on 16 vCPUs (AMD EPYC).", "phono3py and FourPhonon, phonon Boltzmann transport with three-phonon scattering and randomly sampled four-phonon processes, after a fit of force constants to given forces (14 atoms, 630 three-phonon q-points): 7.6 min on 16 vCPUs (AMD EPYC).", "Together these used 9.1 vCPU-hours."]}}